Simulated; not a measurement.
{"formula": "TbCuB5O10", "space_group": "Ibam", "property": "magnetic ground state among collinear orders", "method": {"name": "r²SCAN", "program": "our DFT code", "known_error": "On insulators without a U in our tests, it told rightly whether a magnet has a net moment or is an antiferromagnet in 124 of 135, missed measured ordered moments by 0.4 μB on average, and gave an order to 9 of 22 that really have none. Its competing phases and elements may have used one too. Put on one zero, their energies agreed within 0.13 meV per atom in nine of ten, but about one magnetic run in fifty ended in another state."}, "notes": ["The moments are spins alone, and a site's is that within a sphere whose radius is about 0.4 of its atom's shortest bond.", "A label such as O2 counts that element's sites, in the structure's order.", "A measured crystal that otherwise matches it is reported with a distortion to a lower symmetry, which the calculated one lacks.", "Tb is calculated as trivalent, with its 4f electrons held in the core, so their moment and levels are left out. Its PAW file is pslibrary's, regenerated with an added f projector that was set by agreement with VASP.", "Tb's filled 4f level can really lie above the anions' bands, and narrow the gap greatly."], "caution": "Some of these results are doubtful; see the notes after them.", "values": {"magnetic_order_without_4f_moments": "ferromagnetic", "kind_of_order_is_decided_in_this_method": false, "net_moment_without_4f_moments_μB_per_formula_unit": 1.0, "magnetisation_without_4f_moments_T": 0.069, "site_moments_without_4f_moments_μB": {"Cu": 0.71, "O2": 0.05}, "list_of_orders": [{"order": "spins opposed in half of the Cu–Cu pairs at 5.26 Å, all at 6.26 Å and none at 6.36 Å", "energy_meV_per_magnetic_atom": -0.1}, {"order": "spins opposed in none of the Cu–Cu pairs at 5.26 Å, none at 6.26 Å and all at 6.36 Å", "energy_meV_per_magnetic_atom": -0.1}, {"order": "spins opposed in all of the Cu–Cu pairs at 5.26 Å, none at 6.26 Å and all at 6.36 Å", "energy_meV_per_magnetic_atom": 0.0}, {"order": "spins opposed in half of the Cu–Cu pairs at 5.26 Å, none at 6.26 Å and half at 6.36 Å", "energy_meV_per_magnetic_atom": 0.0}, {"order": "parallel spins", "energy_meV_per_magnetic_atom": 0}]}, "structure": {"cell": {"a": 6.261, "b": 8.465, "c": 12.713}, "sites": [["Tb", "4a", 0, 0, 0.25], ["Cu", "4c", 0, 0, 0], ["B", "4b", 0.5, 0, 0.25], ["B", "16k", 0.1158, 0.3105, 0.0979], ["O", "8j", 0.1497, 0.3787, 0], ["O", "16k", 0.0606, 0.1582, 0.1093], ["O", "16k", 0.1483, 0.4057, 0.1856]], "relaxed_in": "r²SCAN", "starting_structure": "a measured one from the Crystallography Open Database"}, "ground_state": {"method": "r²SCAN", "program": "our DFT code", "energy_above_hull_meV_per_atom": 29}, "notes_on_the_results": {"notes": ["By their coarse meshes of k-points, the list's energies can be several meV off.", "The crystal's relaxation began in space group Iba2 with 34 atoms in the primitive cell, and ended within 0.03 Å of the higher symmetry of space group Ibam.", "The magnetic order is undecided, since the lowest states are too close to rank with confidence. One of them has opposed spins and no net moment, and the values are for another.", "No state is clearly lower than this one, of those found from nine collinear starts. The list's distances and energies, per Cu, are from rougher runs with fewer k-points, on the structure relaxed from parallel spins. With the two compared states relaxed and with the full k-points, the best other state lies 0.1 meV per Cu lower. That is so slight that parallel spins are shown by convention. In the rougher runs, an opposed order at 0.0 meV per Cu has a gap in r²SCAN that is 0.12 eV wider than parallel spins'. The list leaves out further states, from 0.0 up.", "Without a U, the gap in r²SCAN of a compound with moments on an open d shell can be several times too narrow."]}}